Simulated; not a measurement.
{"formula": "CaScAs", "space_group": "P4/nmm", "property": "plasma frequency and Fermi velocity", "method": {"name": "r²SCAN", "program": "The DFT code and BoltzTraP2 26.3.1", "known_error": "In our tests on 28 metals, its plasma frequencies missed the measured ones by 13% in the median and were mostly too high, most of all in the magnets Fe and FeSn, at 1.7 and 2.6 times the measured."}, "notes": ["BoltzTraP2 interpolated the bands from 331 irreducible k-points. The sums over the Fermi surface are at 300 K, without spin–orbit coupling, averaged over magnetic domains. The plasma frequency is Drude's, unscreened. All electrons are taken to have one mean free path λ, which isn't calculated. Correlations that make electrons heavier are left out.", "These are the figures of the magnetic order that is given, and can change much with that order."], "caution": "The crystal's structure or ground state is in some doubt; see the notes after the results.", "structure": {"origin_choice": 2, "cell": {"a": 4.23, "c": 7.867}, "sites": [["Ca", "2c", 0.25, 0.25, 0.35], ["Sc", "2a", 0.75, 0.25, 0], ["As", "2c", 0.25, 0.25, 0.7475]], "relaxed_in": "r²SCAN", "starting_structure": "a calculated one from the Alexandria database"}, "values": {"plasma_frequency_eV": 0.87, "rms_fermi_velocity_1e5_m_per_s": 1.56, "resistivity_times_mean_free_path_1e-16_ohm_m2": 118, "lowest_plasma_frequency_eV": 0.78, "highest_plasma_frequency_eV": 1.04, "resistivity_times_mean_free_path_along_best_axis_1e-16_ohm_m2": 109, "resistivity_times_mean_free_path_along_worst_axis_1e-16_ohm_m2": 123}, "ground_state": {"method": "r²SCAN", "program": "dft", "energy_above_hull_meV_per_atom": 58, "magnetic_order": "antiferromagnetic"}, "notes_on_the_results": {"notes": ["The plasma frequency is 0.78 eV in the ab plane and 1.04 along c, with a root mean square of 0.87. On their own k-mesh, these sums have 0.28 states per eV and atom at the Fermi level.", "The resistivity times λ is 123 × 10⁻¹⁶ Ω m² in the ab plane and 109 along c, with a harmonic mean of 118.", "The remaining notes are on the crystal's structure and ground state.", "DFT often gives a metal weak moments that the real one lacks, so this one's may not be real.", "In its magnetic order, a distortion strains the crystal by up to 1.1%, which is averaged out in the structure that is given."]}, "run_times": {"this_property": ["r²SCAN single point with band energies, 5 runs (12 atoms, 320 k-points, spin-polarised): from 25 s (bands at 152 k-points) to 1.7 min (bands at 320 k-points) on 16 vCPUs, summing to 3.9 min.", "BoltzTraP2, band interpolation and Boltzmann transport, 3 runs (12 atoms, 14 bands): from 4 s (152 irreducible k-points) to 6 s (331 irreducible k-points) on 4 vCPUs (Intel Xeon), summing to 16 s.", "Together these used 63 vCPU-minutes."]}}